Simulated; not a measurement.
{"material": "WB on O-terminated diamond(001)", "family": "contacts to diamond", "design": {"semiconductor": "diamond", "face": "(001)", "contact": "WB", "termination": "O"}, "name": "WB on O-terminated diamond(001)", "semiconductor": "diamond", "semiconductor_face": "(001)", "contact": "WB", "contact_structure": "relaxed from COD 9008954", "contact_space_group": "I4_1/amd", "spin": "none, so any magnetic order is left out", "terminating_element": "O", "segregated_element": null, "method": "Periodic cells of alternating semiconductor and contact, each with two interfaces and its own orientation of the contact, which takes the strain. The learned potential PET-MAD chose each cell's endings and arrangement. Our DFT code then relaxed all but the semiconductor's middle in r²SCAN (PAW, 480 eV). A barrier joins r²SCAN's Fermi level to the bulk's HSE06 band edges through the electrostatic potential in that middle, with spin–orbit coupling in the valence edge. It and the interface energy are means of the cell's two interfaces. The interface energy is against the bulk semiconductor and the strained contact, whose strain energy is the learned potential's, at the chemical potentials given, which are in the middle of any range that is left free, and against the pure element for any added atoms. That with no reservoir has each cell at the potentials that favour it least, of those that the two crystals allow. A relaxation has settled once its forces are under 0.12 eV/Å and the next step promises under 0.03 eV, or once they are under 0.35 eV/Å and two steps have gained under 0.03 eV.", "check_against_measurements": {"summary": "This method failed its comparison with measurements on such contacts. Against published hole barriers of 38 contacts on bare or terminated diamond, it was 0.62 eV off (root mean square), and 0.31 eV too high on average. The difference between two contacts or terminations was 0.66 eV off, which ties with the 0.67 eV of predicting none. Compounds and interface energies are unchecked. That comparison came before terminated faces were made to keep their order, and a rerun of most of those cases was no better. The calculated gap is 5.30 eV, against a measured 5.47 (as quoted by Baumann and Nemanich, Journal of Applied Physics 83, 2072, 1998). So these values are this method's, and aren't known to be a real contact's.", "properties": {}}, "notes": ["with one cell, the barrier is that of the arrangement found, and another search could give a different one", "the interface energy includes the added atoms' binding, against their own gas or crystal, so it can be negative", "every interface is clean and at 0 K; the search lets the outer 3 to 4 Å of each crystal mix, which for a reactive metal can take up most or all of the contact, as that may be only 11 Å thick", "the search is short and can miss the lowest arrangement, and the barriers have no image lowering or band bending", "the k-mesh is shifted to leave out the zone's centre, so states at a band's very edge aren't sampled; a negative barrier means that the Fermi level lies in the band, and its size is rough", "VASP supplied the band edges' small steps from the k-mesh to the true extrema, and the spin–orbit shift", "each face has one terminating atom for each of its outer atoms, and the search favoured arrangements that keep that layer on it under the contact"], "electron_barrier_eV": 3.97, "hole_barrier_eV": 1.33, "hse06_band_gap_eV": 5.3, "interface_energy_J_per_m2": -1.2, "interface_energy_with_no_reservoir_J_per_m2": -1.2, "values_are": "means over the cells", "cells_without_a_result": 0, "barrier_standard_error_eV": 0.52, "barrier_standard_error_is": "from the 0.52 eV by which such a contact's cells usually scatter", "chemical_potentials_against_the_elements_eV": {"C": 0.0, "W": -0.38, "B": -0.38}, "cells": [{"contact_face": "(001)", "contact_strains_percent": [1.8, 1.8], "area_angstrom2": 50.7, "formula": "C160B40O16W40", "electron_barrier_eV": 3.97, "hole_barrier_eV": 1.33, "interface_energy_J_per_m2": -1.2, "rough_electron_barriers_at_the_semiconductors_upper_and_lower_faces_from_the_field_in_its_middle_eV": [4.06, 3.88], "k_mesh": [4, 4, 1], "largest_force_eV_per_angstrom": 0.261, "relaxation_settled": true, "thickest_mixed_layer_angstrom": 0.0, "contact_atoms": 80, "contact_atoms_over_3.6_angstrom_from_the_semiconductors": 70, "structure_from_the_learned_potential": {"lattice_angstrom": [[5.035, 5.035, 0.0], [-5.035, 5.035, 0.0], [-4.192, 0.147, 37.636]], "species": ["W", "W", "W", "W", "W", "B", "B", "B", "B", "B", "B", "B", "B", "B", "B", "W", "W", "W", "W", "W", "O", "O", "O", "O", "O", "O", "O", "O", "C", "C", "C", "C", "C", "C", "C", "C", "C", "C", "C", "C", "C", "C", "C", "C", "C", "C", "C", "C", "C", "C", "C", "C", "C", "C", "C", "C", "C", "C", "C", "C", "C", "C", "C", "C", "C", "C", "C", "C", "C", "C", "C", "C", "C", "C", "C", "C", "C", "C", "C", "C", "C", "C", "C", "C", "C", "C", "C", "C", "C", "C", "C", "C", "C", "C", "C", "C", "C", "C", "C", "C", "C", "C", "C", "C", "C", "C", "C", "C", "C", "C", "C", "C", "C", "C", "C", "C", "C", "C", "C", "C", "C", "C", "C", "C", "C", "C", "C", "C", "C", "C", "C", "C", "C", "C", "C", "C", "C", "C", "C", "C", "C", "C", "C", "C", "C", "C", "C", "C", "C", "C", "C", "C", "C", "C", "C", "C", "C", "C", "C", "C", "C", "C", "C", "C", "C", "C", "C", "C", "C", "C", "C", "C", "C", "C", "C", "C", "C", "C", "C", "C", "C", "C", "C", "C", "C", "C", "C", "C", "O", "O", "O", "O", "O", "O", "O", "O", "W", "W", "W", "W", "W", "B", "B", "B", "B", "B", "B", "B", "B", "B", "B", "W", "W", "W", "W", "W", "W", "W", "W", "W", "W", "B", "B", "B", "B", "B", "B", "B", "B", "B", "B", "W", "W", "W", "W", "W", "W", "W", "W", "W", "W", "B", "B", "B", "B", "B", "B", "B", "B", "B", "B", "W", "W", "W", "W", "W"], "cartesian_positions_angstrom": [[3.754, 6.299, -12.431], [2.694, 3.278, -12.421], [-0.22, 4.314, -12.414], [-3.342, 5.312, -12.407], [0.78, 7.295, -12.398], [-1.287, 6.311, -11.771], [0.702, 2.305, -11.736], [1.768, 5.272, -11.712], [-2.276, 3.327, -11.709], [-0.282, 9.273, -11.688], [-2.838, 6.782, -10.751], [0.272, 5.827, -10.747], [-0.809, 2.816, -10.752], [3.292, 4.759, -10.744], [1.249, 8.823, -10.706], [-1.741, 4.893, -9.978], [0.152, 0.844, -9.964], [-0.853, 7.709, -9.959], [2.346, 6.742, -9.95], [1.277, 3.786, -9.711], [0.191, 2.44, -8.46], [2.351, 5.122, -8.453], [-0.02, 4.875, -8.408], [2.564, 2.684, -8.395], [0.053, 7.485, -8.322], [-2.522, 5.092, -8.295], [4.944, 4.976, -8.28], [-2.389, 2.579, -8.261], [0.501, 2.489, -7.103], [2.035, 5.068, -7.097], [0.389, 5.005, -7.078], [2.143, 2.551, -7.068], [0.437, 7.546, -7.043], [-2.945, 5.041, -7.036], [-4.611, 5.026, -7.033], [2.102, 7.564, -7.028], [0.086, 3.758, -6.261], [2.437, 3.799, -6.252], [0.066, 6.278, -6.241], [0.103, 1.261, -6.25], [2.425, 6.298, -6.24], [-2.585, 6.307, -6.238], [0.089, 8.811, -6.217], [-2.599, 3.775, -6.213], [-1.254, 1.263, -5.434], [-1.252, 3.765, -5.421], [3.777, 3.786, -5.422], [-1.261, 6.289, -5.421], [1.259, 3.776, -5.275], [-3.767, 6.306, -5.263], [1.253, 6.285, -5.265], [1.262, 8.814, -5.25], [-1.258, 2.515, -4.493], [3.78, 5.041, -4.501], [-1.253, 5.031, -4.493], [-1.261, 7.553, -4.498], [-3.775, 5.039, -4.404], [1.26, 2.521, -4.41], [1.255, 5.033, -4.412], [1.256, 7.552, -4.406], [0.0, 0.0, -3.561], [0.0, 2.518, -3.561], [-2.518, 2.518, -3.561], [-2.518, 5.036, -3.561], [2.518, 2.518, -3.561], [2.518, 5.036, -3.561], [0.0, 5.036, -3.561], [0.0, 7.553, -3.561], [0.0, 1.259, -2.67], [0.0, 3.777, -2.67], [-2.518, 3.777, -2.67], [-2.518, 6.294, -2.67], [2.518, 3.777, -2.67], [2.518, 6.294, -2.67], [0.0, 6.294, -2.67], [0.0, 8.812, -2.67], [-3.777, 3.777, -1.78], [1.259, 1.259, -1.78], [-1.259, 1.259, -1.78], [-1.259, 3.777, -1.78], [-1.259, 6.294, -1.78], [3.777, 3.777, -1.78], [1.259, 3.777, -1.78], [1.259, 6.294, -1.78], [-3.777, 5.036, -0.89], [1.259, 2.518, -0.89], [-1.259, 2.518, -0.89], [-1.259, 5.036, -0.89], [-1.259, 7.553, -0.89], [3.777, 5.036, -0.89], [1.259, 5.036, -0.89], [1.259, 7.553, -0.89], [-2.518, 2.518, 0.0], [-2.518, 5.036, 0.0], [0.0, 0.0, 0.0], [0.0, 2.518, 0.0], [0.0, 5.036, 0.0], [0.0, 7.553, 0.0], [2.518, 2.518, 0.0], [2.518, 5.036, 0.0], [-2.518, 3.777, 0.89], [-2.518, 6.294, 0.89], [0.0, 1.259, 0.89], [0.0, 3.777, 0.89], [0.0, 6.294, 0.89], [0.0, 8.812, 0.89], [2.518, 3.777, 0.89], [2.518, 6.294, 0.89], [-1.259, 1.259, 1.78], [-1.259, 3.777, 1.78], [-3.777, 3.777, 1.78], [1.259, 1.259, 1.78], [1.259, 3.777, 1.78], [1.259, 6.294, 1.78], [-1.259, 6.294, 1.78], [3.777, 3.777, 1.78], [-1.259, 2.518, 2.67], [-1.259, 5.036, 2.67], [-3.777, 5.036, 2.67], [1.259, 2.518, 2.67], [1.259, 5.036, 2.67], [1.259, 7.553, 2.67], [-1.259, 7.553, 2.67], [3.777, 5.036, 2.67], [0.0, 0.0, 3.561], [0.0, 2.518, 3.561], [-2.518, 2.518, 3.561], [-2.518, 5.036, 3.561], [2.518, 2.518, 3.561], [2.518, 5.036, 3.561], [0.0, 5.036, 3.561], [0.0, 7.553, 3.561], [-0.005, 8.814, 4.443], [-0.006, 1.258, 4.442], [0.001, 3.776, 4.446], [-0.002, 6.294, 4.444], [2.523, 3.776, 4.454], [-2.52, 6.295, 4.456], [2.517, 6.293, 4.458], [-2.524, 3.777, 4.458], [-1.249, 3.776, 5.336], [1.249, 3.778, 5.334], [-1.245, 6.288, 5.34], [-1.244, 8.813, 5.344], [1.239, 1.257, 5.334], [1.241, 6.298, 5.34], [-1.245, 1.26, 5.343], [1.238, 8.817, 5.335], [-1.244, 5.031, 6.231], [-3.793, 5.039, 6.229], [-1.24, 2.518, 6.227], [1.244, 5.035, 6.227], [1.246, 7.559, 6.224], [1.244, 2.515, 6.22], [3.785, 5.037, 6.233], [-1.253, 7.55, 6.228], [-2.526, 5.038, 7.068], [2.51, 2.516, 7.067], [2.509, 5.033, 7.075], [-2.518, 2.521, 7.063], [0.008, 5.043, 7.167], [-5.032, 5.024, 7.17], [-0.004, 7.555, 7.157], [0.004, 2.517, 7.169], [-2.529, 3.776, 7.925], [-2.521, 6.302, 7.929], [2.506, 6.299, 7.922], [2.512, 3.767, 7.93], [0.003, 6.307, 8.09], [0.003, 3.772, 8.086], [0.002, 1.254, 8.089], [-0.001, 8.808, 8.103], [-1.346, 3.782, 8.871], [-1.335, 6.299, 8.881], [3.682, 6.299, 8.889], [3.69, 3.795, 8.896], [1.345, 3.751, 8.916], [1.335, 6.293, 8.916], [-3.686, 6.31, 8.926], [-3.697, 3.779, 8.931], [-1.662, 2.528, 9.667], [1.657, 5.015, 9.682], [-1.592, 7.569, 9.697], [-3.377, 5.049, 9.712], [-1.702, 5.039, 9.718], [3.266, 5.059, 9.74], [1.743, 7.544, 9.779], [1.776, 2.507, 9.81], [-0.872, 7.62, 10.846], [-1.034, 2.546, 10.868], [1.135, 4.97, 10.937], [-3.943, 5.045, 10.941], [-1.301, 5.059, 10.979], [3.508, 5.078, 11.108], [1.566, 7.487, 11.173], [1.536, 2.49, 11.194], [2.072, 4.15, 12.467], [-1.854, 1.864, 12.489], [-0.033, 7.852, 12.565], [-3.909, 5.919, 12.652], [-1.041, 4.971, 12.808], [0.042, 2.94, 13.393], [1.038, 5.962, 13.398], [-2.958, 3.898, 13.4], [-1.969, 6.984, 13.41], [4.142, 4.92, 13.418], [1.6, 7.435, 14.325], [-1.457, 8.474, 14.395], [-0.398, 1.394, 14.403], [0.553, 4.452, 14.406], [-2.482, 5.451, 14.475], [1.579, 2.484, 15.068], [2.588, 5.438, 15.089], [0.57, 9.404, 15.096], [-1.461, 3.375, 15.102], [-0.434, 6.503, 15.117], [0.568, 4.451, 16.869], [-0.435, 1.399, 16.864], [-1.45, 8.476, 16.878], [-2.455, 5.448, 16.87], [1.578, 7.442, 16.873], [-1.443, 3.425, 17.538], [2.584, 5.442, 17.547], [1.569, 2.426, 17.532], [0.574, 9.465, 17.543], [-0.447, 6.453, 17.551], [0.066, 2.925, 18.582], [4.096, 4.94, 18.599], [-1.953, 6.955, 18.593], [-2.954, 3.931, 18.589], [1.073, 5.945, 18.6], [-0.943, 4.938, 19.274], [3.09, 6.954, 19.277], [2.076, 3.932, 19.279], [-3.964, 5.95, 19.274], [0.066, 7.961, 19.278], [0.07, 2.925, 21.042], [4.093, 4.941, 21.044], [-1.949, 6.959, 21.041], [-2.955, 3.933, 21.034], [1.075, 5.941, 21.043], [-0.939, 4.936, 21.715], [3.087, 6.952, 21.722], [2.081, 3.932, 21.736], [-3.962, 5.948, 21.722], [0.064, 7.963, 21.716], [-1.448, 3.422, 22.768], [2.581, 5.44, 22.781], [1.581, 2.427, 22.781], [0.573, 9.48, 22.771], [-0.437, 6.45, 22.763], [0.554, 4.429, 23.455], [-0.436, 1.417, 23.448], [-1.428, 8.469, 23.455], [-2.44, 5.443, 23.435], [1.566, 7.459, 23.434]]}, "structure_relaxed_in_r2scan": {"lattice_angstrom": [[5.035, 5.035, 0.0], [-5.035, 5.035, 0.0], [-4.164, 0.077, 37.578]], "species": ["W", "W", "W", "W", "W", "B", "B", "B", "B", "B", "B", "B", "B", "B", "B", "W", "W", "W", "W", "W", "O", "O", "O", "O", "O", "O", "O", "O", "C", "C", "C", "C", "C", "C", "C", "C", "C", "C", "C", "C", "C", "C", "C", "C", "C", "C", "C", "C", "C", "C", "C", "C", "C", "C", "C", "C", "C", "C", "C", "C", "C", "C", "C", "C", "C", "C", "C", "C", "C", "C", "C", "C", "C", "C", "C", "C", "C", "C", "C", "C", "C", "C", "C", "C", "C", "C", "C", "C", "C", "C", "C", "C", "C", "C", "C", "C", "C", "C", "C", "C", "C", "C", "C", "C", "C", "C", "C", "C", "C", "C", "C", "C", "C", "C", "C", "C", "C", "C", "C", "C", "C", "C", "C", "C", "C", "C", "C", "C", "C", "C", "C", "C", "C", "C", "C", "C", "C", "C", "C", "C", "C", "C", "C", "C", "C", "C", "C", "C", "C", "C", "C", "C", "C", "C", "C", "C", "C", "C", "C", "C", "C", "C", "C", "C", "C", "C", "C", "C", "C", "C", "C", "C", "C", "C", "C", "C", "C", "C", "C", "C", "C", "C", "C", "C", "C", "C", "C", "C", "O", "O", "O", "O", "O", "O", "O", "O", "W", "W", "W", "W", "W", "B", "B", "B", "B", "B", "B", "B", "B", "B", "B", "W", "W", "W", "W", "W", "W", "W", "W", "W", "W", "B", "B", "B", "B", "B", "B", "B", "B", "B", "B", "W", "W", "W", "W", "W", "W", "W", "W", "W", "W", "B", "B", "B", "B", "B", "B", "B", "B", "B", "B", "W", "W", "W", "W", "W"], "cartesian_positions_angstrom": [[3.727, 6.347, -12.386], [2.706, 3.306, -12.42], [-0.267, 4.334, -12.416], [-3.368, 5.347, -12.384], [0.772, 7.346, -12.352], [-1.296, 6.345, -11.782], [0.679, 2.353, -11.73], [1.746, 5.286, -11.72], [-2.292, 3.383, -11.599], [-0.302, 9.294, -11.584], [-2.905, 6.824, -10.763], [0.272, 5.829, -10.782], [-0.819, 2.837, -10.722], [3.253, 4.806, -10.733], [1.23, 8.878, -10.719], [-1.669, 4.976, -9.983], [0.124, 0.888, -9.901], [-1.023, 7.704, -9.94], [2.312, 6.746, -9.846], [1.292, 3.784, -9.751], [0.241, 2.41, -8.448], [2.32, 5.148, -8.433], [-0.058, 4.841, -8.391], [2.624, 2.72, -8.343], [0.272, 7.43, -8.46], [-2.642, 5.137, -8.349], [4.872, 4.94, -8.261], [-2.273, 2.618, -8.212], [0.507, 2.482, -7.089], [2.021, 5.069, -7.08], [0.383, 4.992, -7.074], [2.143, 2.547, -7.045], [0.488, 7.532, -7.104], [-2.976, 5.053, -7.056], [-4.635, 5.021, -7.024], [2.132, 7.571, -7.008], [0.078, 3.752, -6.251], [2.44, 3.794, -6.242], [0.07, 6.28, -6.274], [0.088, 1.255, -6.241], [2.427, 6.299, -6.23], [-2.58, 6.306, -6.238], [0.086, 8.795, -6.245], [-2.596, 3.79, -6.218], [-1.26, 1.253, -5.424], [-1.259, 3.776, -5.423], [3.78, 3.778, -5.433], [-1.252, 6.295, -5.433], [1.258, 3.777, -5.262], [-3.77, 6.3, -5.261], [1.246, 6.285, -5.263], [1.26, 8.81, -5.252], [-1.26, 2.518, -4.501], [3.784, 5.03, -4.499], [-1.251, 5.037, -4.498], [-1.26, 7.554, -4.501], [-3.778, 5.038, -4.405], [1.261, 2.517, -4.408], [1.253, 5.034, -4.408], [1.255, 7.549, -4.407], [0.0, 0.0, -3.561], [0.0, 2.518, -3.561], [-2.518, 2.518, -3.561], [-2.518, 5.036, -3.561], [2.518, 2.518, -3.561], [2.518, 5.036, -3.561], [0.0, 5.036, -3.561], [0.0, 7.553, -3.561], [0.0, 1.259, -2.67], [0.0, 3.777, -2.67], [-2.518, 3.777, -2.67], [-2.518, 6.294, -2.67], [2.518, 3.777, -2.67], [2.518, 6.294, -2.67], [0.0, 6.294, -2.67], [0.0, 8.812, -2.67], [-3.777, 3.777, -1.78], [1.259, 1.259, -1.78], [-1.259, 1.259, -1.78], [-1.259, 3.777, -1.78], [-1.259, 6.294, -1.78], [3.777, 3.777, -1.78], [1.259, 3.777, -1.78], [1.259, 6.294, -1.78], [-3.777, 5.036, -0.89], [1.259, 2.518, -0.89], [-1.259, 2.518, -0.89], [-1.259, 5.036, -0.89], [-1.259, 7.553, -0.89], [3.777, 5.036, -0.89], [1.259, 5.036, -0.89], [1.259, 7.553, -0.89], [-2.518, 2.518, 0.0], [-2.518, 5.036, 0.0], [0.0, 0.0, 0.0], [0.0, 2.518, 0.0], [0.0, 5.036, 0.0], [0.0, 7.553, 0.0], [2.518, 2.518, 0.0], [2.518, 5.036, 0.0], [-2.518, 3.777, 0.89], [-2.518, 6.294, 0.89], [0.0, 1.259, 0.89], [0.0, 3.777, 0.89], [0.0, 6.294, 0.89], [0.0, 8.812, 0.89], [2.518, 3.777, 0.89], [2.518, 6.294, 0.89], [-1.259, 1.259, 1.78], [-1.259, 3.777, 1.78], [-3.777, 3.777, 1.78], [1.259, 1.259, 1.78], [1.259, 3.777, 1.78], [1.259, 6.294, 1.78], [-1.259, 6.294, 1.78], [3.777, 3.777, 1.78], [-1.259, 2.518, 2.67], [-1.259, 5.036, 2.67], [-3.777, 5.036, 2.67], [1.259, 2.518, 2.67], [1.259, 5.036, 2.67], [1.259, 7.553, 2.67], [-1.259, 7.553, 2.67], [3.777, 5.036, 2.67], [0.0, 0.0, 3.561], [0.0, 2.518, 3.561], [-2.518, 2.518, 3.561], [-2.518, 5.036, 3.561], [2.518, 2.518, 3.561], [2.518, 5.036, 3.561], [0.0, 5.036, 3.561], [0.0, 7.553, 3.561], [0.002, 8.813, 4.444], [0.001, 1.259, 4.445], [-0.002, 3.777, 4.445], [-0.002, 6.294, 4.445], [2.519, 3.777, 4.455], [-2.516, 6.294, 4.456], [2.518, 6.294, 4.456], [-2.517, 3.777, 4.456], [-1.246, 3.776, 5.344], [1.244, 3.776, 5.336], [-1.244, 6.297, 5.344], [-1.242, 8.812, 5.341], [1.247, 1.261, 5.34], [1.244, 6.294, 5.338], [-1.244, 1.256, 5.342], [1.246, 8.812, 5.34], [-1.244, 5.036, 6.234], [-3.783, 5.038, 6.229], [-1.247, 2.514, 6.229], [1.242, 5.034, 6.226], [1.251, 7.554, 6.228], [1.239, 2.52, 6.229], [3.793, 5.034, 6.236], [-1.243, 7.557, 6.232], [-2.519, 5.04, 7.078], [2.516, 2.52, 7.064], [2.51, 5.032, 7.069], [-2.519, 2.518, 7.074], [0.008, 5.038, 7.175], [-5.02, 5.036, 7.176], [0.005, 7.562, 7.17], [-0.006, 2.512, 7.177], [-2.524, 3.776, 7.93], [-2.516, 6.31, 7.93], [2.512, 6.292, 7.923], [2.518, 3.769, 7.925], [0.006, 6.304, 8.093], [0.007, 3.77, 8.094], [0.003, 1.258, 8.11], [0.001, 8.818, 8.107], [-1.335, 3.779, 8.884], [-1.326, 6.297, 8.889], [3.689, 6.295, 8.904], [3.697, 3.788, 8.902], [1.346, 3.755, 8.918], [1.333, 6.294, 8.92], [-3.682, 6.309, 8.935], [-3.699, 3.768, 8.934], [-1.657, 2.525, 9.686], [1.661, 5.014, 9.69], [-1.603, 7.566, 9.705], [-3.376, 5.04, 9.709], [-1.706, 5.042, 9.714], [3.27, 5.05, 9.739], [1.749, 7.536, 9.78], [1.783, 2.51, 9.81], [-0.902, 7.657, 10.873], [-1.041, 2.569, 10.905], [1.148, 4.969, 10.952], [-3.934, 5.009, 10.94], [-1.302, 5.069, 10.977], [3.518, 5.089, 11.105], [1.557, 7.463, 11.175], [1.532, 2.498, 11.193], [2.108, 4.172, 12.471], [-1.879, 1.806, 12.477], [-0.035, 7.828, 12.585], [-3.908, 5.904, 12.652], [-0.98, 4.937, 12.808], [0.053, 2.892, 13.446], [1.067, 5.938, 13.438], [-2.974, 3.88, 13.423], [-1.928, 6.922, 13.44], [4.146, 4.879, 13.434], [1.59, 7.417, 14.334], [-1.434, 8.43, 14.415], [-0.404, 1.384, 14.41], [0.588, 4.401, 14.41], [-2.459, 5.406, 14.44], [1.604, 2.411, 15.08], [2.595, 5.4, 15.107], [0.588, 9.437, 15.115], [-1.456, 3.375, 15.112], [-0.414, 6.428, 15.137], [0.565, 4.408, 16.864], [-0.429, 1.377, 16.854], [-1.418, 8.43, 16.866], [-2.442, 5.409, 16.868], [1.573, 7.423, 16.87], [-1.438, 3.388, 17.537], [2.597, 5.411, 17.534], [1.59, 2.394, 17.525], [0.577, 9.441, 17.538], [-0.428, 6.419, 17.547], [0.073, 2.895, 18.591], [4.1, 4.906, 18.596], [-1.941, 6.922, 18.597], [-2.946, 3.901, 18.607], [1.087, 5.912, 18.601], [-0.927, 4.906, 19.266], [3.105, 6.92, 19.261], [2.086, 3.902, 19.249], [-3.962, 5.918, 19.255], [0.074, 7.927, 19.265], [0.082, 2.896, 21.036], [4.096, 4.91, 21.032], [-1.942, 6.92, 21.039], [-2.945, 3.901, 21.032], [1.084, 5.906, 21.035], [-0.932, 4.905, 21.696], [3.099, 6.926, 21.689], [2.09, 3.897, 21.702], [-3.956, 5.913, 21.693], [0.074, 7.93, 21.689], [-1.441, 3.395, 22.752], [2.596, 5.409, 22.766], [1.586, 2.392, 22.771], [0.581, 9.44, 22.746], [-0.432, 6.416, 22.76], [0.569, 4.403, 23.434], [-0.427, 1.383, 23.423], [-1.425, 8.435, 23.435], [-2.437, 5.408, 23.417], [1.576, 7.418, 23.412]]}}], "run_times": ["structure search with the learned potential PET-MAD (256 atoms): 2,896 s on 16 vCPUs (AMD EPYC).", "r²SCAN relaxation in our DFT code (256 atoms): 431 s on 16 vCPUs (AMD EPYC).", "r²SCAN single point in our DFT code (256 atoms): 590 s on 16 vCPUs (AMD EPYC)."]}